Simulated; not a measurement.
{"formula": "HgPu(SO4)2", "space_group": "C2/m", "property": "electric field gradients and quadrupole couplings", "method": {"name": "r²SCAN+rVV10", "program": "dft", "known_error": "These runs use the DFT code's usual PAW data, as the ground state did."}, "notes": ["The gradients are for atoms at rest. Vzz is the tensor's principal value of largest size. A coupling is the size of eQVzz/h, for the isotope's tabulated quadrupole moment Q (Stone, IAEA, INDC(NDS)-0833, 2021). A site's number counts its element's sites in the structure's order.", "Spin–orbit coupling is left out, which can move the gradients at and beside Hg and Pu. In our tests it moved some heavy elements' by next to nothing, and Bi's in Bi₂Se₃ by over half.", "We haven't compared a gradient at Hg with measurement, so the known error doesn't cover it.", "The gradients are those of the magnetic state, whose order, uneven filling of the orbitals or slight distortion can give a site a gradient or an asymmetry that the structure's symmetry forbids. Where it makes a site's atoms differ, the largest is given. An NQR line leaves out the hyperfine field of that order, which would split it.", "The remaining notes are on the crystal's structure and ground state.", "A partly filled 5f shell has several states in r²SCAN, and a calculation can end in one that is up to 0.1 eV per atom above the lowest, with another gap and another ranking of the magnetic orders. An order of the 5f electrons can distort a crystal far more here than it really does: in our tests it strained a cubic one by 3.5%.", "r²SCAN+rVV10 can give a metal moments that are too large, or that the real one lacks, and can choose the wrong order."], "caution": "Some of these results are doubtful; see the notes after them.", "structure": {"cell": {"a": 9.728, "b": 5.804, "c": 7.173, "beta": 91.38}, "sites": [["Hg", "2a", 0, 0, 0], ["Pu", "2c", 0, 0, 0.5], ["S", "4i", 0.3377, 0, 0.2587], ["O", "4i", 0.2041, 0, 0.3589], ["O", "4i", 0.3198, 0, 0.0605], ["O", "8j", 0.085, 0.2931, 0.6736]], "relaxed_in": "r²SCAN+rVV10", "starting_structure": "a calculated one from the Alexandria database"}, "values": {"sites": {"Hg": {"Vzz_1e21_V_per_m2": 5.1, "asymmetry": 0.43, "Vzz_axis": "at 44° to its shortest bond (to O)", "isotope": "201Hg", "quadrupole_coupling_size_MHz": 47.7, "highest_NQR_line_MHz": 24.6}, "Pu": {"Vzz_1e21_V_per_m2": null}, "S": {"Vzz_1e21_V_per_m2": -4.89, "asymmetry": 0.02, "isotope": "33S", "quadrupole_coupling_size_MHz": 8.2, "highest_NQR_line_MHz": 4.1}, "O1": {"Vzz_1e21_V_per_m2": 13.6, "asymmetry": 0.07, "isotope": "17O", "quadrupole_coupling_size_MHz": 8.42, "highest_NQR_line_MHz": 2.52}, "O2": {"Vzz_1e21_V_per_m2": 11.8, "asymmetry": 0.04, "isotope": "17O", "quadrupole_coupling_size_MHz": 7.29, "highest_NQR_line_MHz": 2.18}, "O3": {"Vzz_1e21_V_per_m2": 14.0, "asymmetry": 0.01, "isotope": "17O", "quadrupole_coupling_size_MHz": 8.65, "highest_NQR_line_MHz": 2.6}}}, "ground_state": {"method": "r²SCAN+rVV10", "program": "dft", "energy_above_hull_meV_per_atom": 109, "magnetic_order": "ferromagnetic", "kind_of_order_is_decided_in_this_method": false}, "notes_on_the_results": {"notes": ["In 10²¹ V/m², Vzz comes out as +33.3 (asymmetry 0.45) at Pu. That isn't given as a value, since the f shell may be partly filled, and this calculation can't be relied on for which of its orbitals are filled.", "At S, O1, O2 and O3, a coarser mesh of k-points may change the gradient by up to a quarter, or by 0.04 × 10²¹ V/m² where it is small.", "The remaining notes are on the crystal's structure and ground state.", "The crystal's relaxation began in space group P-3m1 with 12 atoms in the primitive cell, and didn't keep that symmetry.", "The crystal's strongest bonds, judged by their lengths, formed layers before its relaxation, and now form a three-dimensional network.", "The ground state's moments on plutonium are the spins alone, without the orbital moments that spin–orbit coupling brings. The real moments on plutonium, and their order, may be quite different, or they may vanish.", "The magnetic order is undecided, since the lowest states are too close to rank with confidence.", "r²SCAN puts the filled 5f levels of plutonium too high and the empty ones too low, which can close a gap, and then makes its magnetic order unreliable. Such salts are usually insulators, so the real crystal may well have a gap."]}, "run_times": {"this_property": ["r²SCAN+rVV10 single point with electric field gradients (12 atoms, 972 k-points, spin-polarised): 56 s on 16 vCPUs (Intel Xeon).", "r²SCAN+rVV10 single point with electric field gradients on a coarser k-mesh as a check (12 atoms, 480 k-points, spin-polarised): 4.8 min on 4 vCPUs (Intel Xeon).", "Together these used 34 vCPU-minutes."]}}